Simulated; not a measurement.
{"material": "amorphous SiO₂/largely crystalline HfO₂ with an oxide layer of 75% B and 25% In", "family": "dipole layers between amorphous silica and largely crystalline hafnia", "design": {"dopant": "B", "codopant": "In", "share": 25}, "added_cations_1e14_per_cm2": {"B": 5.44, "In": 1.81}, "method": "Learned potentials made this structure. NEP89 quenched the two films, and PET-MAD relaxed them, and then, with every mass set to 25 u, melted the middle of the stack at 5000 K, held it at 3200 K for 4.5 ps, cooled it to 1400 K in 9 ps and then to 100 K, and relaxed it. r²SCAN at 500 eV (PAW, Γ point, dipole correction) then relaxed it for up to 12 steps, towards 0.12 eV/Å. Atoms tagged 0 stayed where the potentials put them, and those tagged 2 moved as one body. The undoped stacks' and crystalline oxides' values were calculated beforehand in the DFT code, with the same PAW files. A threshold shift is the vacuum step of a blank, which is the same stack with a layer of HfO₂, less this stack's.", "check_against_measurements": "This method missed its check: for six elements, differences between mean shifts were 0.32 V off, where 0.25 was allowed and predicting no change gives 0.44. That supports a large change's direction, and not its size. The other quantities are unchecked. No measured shift was compared for B. No measured shift was compared for In.", "limits": "There is no silicon channel, gate metal or fixed charge, and the layer was put at the interface by hand. The potentials have no explicit long-range electrostatics. PET-MAD's energies favour large dipoles more than r²SCAN's do, so it probably exaggerates differences between layers. The slab's free faces can set its gap. The melt's height is fixed by an assumed volume for each oxide, which the added thickness mostly repeats.", "note": "This is one small glass. Its step scatters from glass to glass by 0.6 to 1.2 V, depending on the layer, so only the mean of many is a prediction. A state's shares are as the DFT code divides it among the atoms, and another division would give other shares.", "zero_of_the_shifts": "The blank only adds HfO₂ to HfO₂, which should shift nothing, yet its vacuum step lies 0.26 ± 0.05 V from that of the stack with no layer, for an unknown cause. So the zero of these shifts is unsure by about that much, and those from the blank were mostly more negative than the measured ones. This layer's mean shift is negative from the blank and positive from the stack with no layer, so the calculation doesn't show which way it moves a threshold.", "threshold_shift_of_all_cells_V": {"mean": -0.153, "standard_error": 0.076, "cells": 126, "mean_from_the_stack_with_no_layer": 0.111}, "r2SCAN": {"vacuum_step_hafnia_less_silica_eV": -1.411, "slab_gap_eV": 4.009, "highest_filled_state_shares": {"O": 0.94, "Si": 0.0, "Hf": 0.05, "In": 0.01, "B": 0.0}, "lowest_empty_state_shares": {"O": 0.51, "Si": 0.0, "Hf": 0.18, "In": 0.27, "B": 0.04}, "threshold_shift_V": -0.012, "largest_force_left_eV_per_angstrom": 0.223, "dopants": {"B": {"effective_coordination_number": 2.97, "oxygen_bond_angstrom": 1.375, "share_of_its_oxygens_on_Si": 0.2, "share_of_its_oxygens_on_Hf": 0.53}, "In": {"effective_coordination_number": 4.74, "oxygen_bond_angstrom": 2.121, "share_of_its_oxygens_on_Si": 0.0, "share_of_its_oxygens_on_Hf": 0.88}}, "Si_O_Si_bridges": 46, "oxygens_on_one_Si": 4, "O_O_bonds": 0}, "structure_from_the_learned_potentials": {"cell_angstrom": [10.5, 10.5, 29.0], "elements": "O O Si O O O O O O Si Si O Si Si Si O O O Si O O O Si O O O Si Si O O Si O O O Si O Si O O Si O O O O O Si O Si O Si Si O O Si Si Si O O O O O Si O O O O Si Si O O O O Hf Hf O Hf O O Hf O Hf O O Hf Hf O Hf O Hf O O O O O O Hf O O O O O Hf O Hf O O Hf Hf O O Hf O O O O O O O O O Hf O O O O Hf O O Hf Hf Hf O O Hf O Hf Hf O O O O O Hf O O O O O In B O B B O O O In B B O O O O B", "tags": "10000100011111010100010000011110100100011101110110011100100100010010101011121212111122212122221111112211112121212221212212112212111122222222112211111111111111111111", "positions_angstrom": [[5.28, 4.6, 10.252], [2.27, 1.735, 8.49], [4.449, 5.534, 6.293], [8.019, 7.15, 5.3], [8.524, 3.012, 6.525], [10.187, 5.358, 10.493], [5.318, 6.712, 5.552], [0.569, 9.319, 8.74], [6.514, 10.289, 7.79], [2.828, 0.732, 9.684], [2.175, 7.884, 11.933], [5.668, 8.52, 9.65], [9.805, 2.1, 12.636], [1.286, 0.259, 12.269], [6.81, 8.898, 8.608], [8.258, 2.391, 12.953], [5.598, 1.404, 5.927], [8.319, 9.052, 9.243], [6.651, 0.181, 6.192], [6.735, 7.722, 7.498], [9.37, 0.597, 7.944], [5.097, 1.283, 13.208], [8.494, 4.187, 7.637], [1.124, 5.967, 8.416], [9.398, 8.479, 6.991], [2.342, 7.92, 7.269], [1.857, 1.486, 6.902], [9.586, 3.876, 10.257], [4.122, 1.047, 10.607], [1.998, 6.584, 12.914], [7.246, 3.057, 11.857], [7.057, 4.287, 8.338], [4.184, 5.361, 12.542], [2.818, 5.676, 6.199], [5.484, 4.293, 8.682], [0.245, 2.785, 13.768], [4.62, 2.615, 6.425], [8.17, 0.663, 5.756], [8.886, 5.684, 7.221], [5.293, 8.288, 11.194], [1.657, 9.236, 12.648], [6.038, 6.877, 11.61], [1.88, 10.378, 6.671], [3.712, 8.085, 11.461], [10.282, 2.752, 11.2], [1.104, 5.987, 10.03], [4.791, 5.529, 7.888], [2.614, 5.163, 12.372], [5.728, 9.717, 11.854], [1.972, 9.331, 7.904], [1.638, 6.504, 6.949], [8.06, 3.867, 10.736], [2.094, 1.442, 13.097], [5.532, 5.319, 11.693], [9.27, 1.555, 6.621], [6.573, 7.714, 5.878], [1.304, 7.492, 10.608], [0.367, 1.914, 6.344], [4.869, 4.063, 5.693], [6.484, 1.819, 11.146], [4.868, 2.918, 8.027], [9.285, 6.987, 6.339], [3.149, 9.836, 8.896], [6.436, 4.274, 12.553], [9.59, 3.572, 8.665], [6.321, 9.27, 5.406], [5.321, 0.809, 11.7], [9.541, 9.507, 8.247], [1.604, 0.515, 10.716], [3.066, 2.214, 6.105], [2.226, 5.052, 10.782], [0.346, 6.641, 5.947], [4.836, 4.202, 19.575], [6.468, 1.578, 18.237], [10.128, 0.31, 20.044], [3.13, 0.679, 22.163], [8.493, 8.2, 17.76], [8.38, 9.77, 21.684], [4.947, 9.394, 19.573], [6.629, 7.366, 23.697], [8.504, 4.28, 19.65], [6.849, 3.151, 19.448], [2.083, 3.394, 17.461], [8.292, 9.6, 16.247], [10.13, 5.926, 22.174], [3.126, 4.552, 23.648], [8.383, 3.262, 23.27], [6.843, 2.005, 16.331], [4.881, 8.513, 23.268], [4.028, 9.488, 14.875], [1.381, 7.042, 21.882], [4.879, 1.797, 21.877], [4.88, 7.045, 21.879], [3.128, 9.803, 23.631], [10.062, 8.33, 19.849], [8.442, 9.647, 19.61], [1.867, 9.997, 15.554], [5.006, 8.016, 17.966], [4.77, 3.538, 14.892], [0.981, 5.354, 17.882], [10.128, 7.365, 23.697], [3.13, 5.926, 22.174], [2.933, 0.48, 19.952], [1.321, 4.143, 19.606], [7.962, 0.186, 17.913], [10.113, 3.163, 19.444], [6.629, 5.929, 22.171], [3.147, 1.637, 18.247], [10.134, 2.112, 23.69], [3.044, 3.037, 19.805], [8.38, 8.516, 23.269], [6.602, 5.646, 20.065], [8.385, 4.521, 21.691], [1.384, 1.796, 21.872], [1.376, 9.768, 21.684], [6.648, 0.407, 20.068], [6.632, 9.808, 23.64], [3.128, 8.496, 19.794], [4.885, 9.769, 21.685], [10.135, 4.554, 23.648], [1.32, 9.585, 19.549], [3.13, 2.109, 23.697], [5.151, 5.447, 18.049], [8.463, 5.635, 18.171], [4.876, 4.518, 21.691], [4.879, 3.262, 23.272], [10.234, 5.682, 20.076], [6.63, 4.555, 23.642], [5.318, 1.729, 15.11], [6.694, 6.822, 18.357], [10.126, 6.942, 18.441], [3.127, 5.57, 19.878], [8.379, 7.045, 21.88], [10.132, 0.677, 22.164], [6.63, 2.115, 23.693], [1.38, 8.512, 23.268], [6.63, 0.68, 22.165], [3.132, 7.362, 23.7], [10.129, 9.806, 23.639], [8.381, 1.796, 21.877], [3.591, 1.062, 16.022], [2.904, 5.576, 16.568], [1.383, 3.261, 23.27], [1.38, 4.517, 21.689], [1.459, 0.316, 17.752], [10.198, 0.524, 12.556], [6.637, 6.295, 16.107], [4.827, 0.334, 18.18], [4.92, 5.092, 16.023], [5.361, 9.164, 14.993], [8.015, 7.968, 15.114], [6.83, 7.342, 15.239], [0.966, 10.346, 16.522], [10.153, 10.18, 16.216], [1.282, 8.046, 18.0], [5.663, 7.86, 14.672], [3.15, 7.026, 18.271], [1.567, 2.691, 13.379], [3.174, 10.356, 15.499], [4.787, 2.836, 18.0], [6.764, 8.349, 19.734], [6.301, 10.059, 15.441], [2.255, 3.841, 13.204], [2.002, 4.717, 17.153]]}, "structure_after_r2SCAN": {"cell_angstrom": [10.5, 10.5, 29.0], "elements": "O O Si O O O O O O Si Si O Si Si Si O O O Si O O O Si O O O Si Si O O Si O O O Si O Si O O Si O O O O O Si O Si O Si Si O O Si Si Si O O O O O Si O O O O Si Si O O O O Hf Hf O Hf O O Hf O Hf O O Hf Hf O Hf O Hf O O O O O O Hf O O O O O Hf O Hf O O Hf Hf O O Hf O O O O O O O O O Hf O O O O Hf O O Hf Hf Hf O O Hf O Hf Hf O O O O O Hf O O O O O In B O B B O O O In B B O O O O B", "tags": "10000100011111010100010000011110100100011101110110011100100100010010101011121212111122212122221111112211112121212221212212112212111122222222112211111111111111111111", "positions_angstrom": [[5.267, 4.583, 10.253], [2.27, 1.735, 8.49], [4.449, 5.534, 6.293], [8.019, 7.15, 5.3], [8.524, 3.012, 6.525], [10.116, 5.36, 10.477], [5.318, 6.712, 5.552], [0.569, 9.319, 8.74], [6.514, 10.289, 7.79], [2.815, 0.733, 9.688], [2.109, 7.888, 11.897], [5.68, 8.525, 9.664], [9.768, 2.115, 12.671], [1.242, 0.273, 12.252], [6.81, 8.898, 8.608], [8.235, 2.417, 13.002], [5.598, 1.404, 5.927], [8.319, 9.052, 9.24], [6.651, 0.181, 6.192], [6.735, 7.722, 7.498], [9.37, 0.597, 7.944], [4.863, 1.169, 13.314], [8.494, 4.187, 7.637], [1.124, 5.967, 8.416], [9.398, 8.479, 6.991], [2.342, 7.92, 7.269], [1.857, 1.486, 6.902], [9.536, 3.862, 10.269], [4.085, 1.036, 10.642], [1.962, 6.588, 12.878], [7.197, 3.045, 11.919], [7.057, 4.287, 8.338], [4.116, 5.269, 12.534], [2.818, 5.676, 6.199], [5.484, 4.293, 8.682], [0.191, 2.729, 13.856], [4.62, 2.615, 6.425], [8.17, 0.663, 5.756], [8.886, 5.684, 7.221], [5.228, 8.279, 11.186], [1.611, 9.247, 12.612], [5.943, 6.868, 11.638], [1.88, 10.378, 6.671], [3.636, 8.075, 11.386], [10.268, 2.805, 11.26], [1.033, 6.001, 10.018], [4.791, 5.529, 7.888], [2.546, 5.164, 12.317], [5.634, 9.683, 11.904], [1.972, 9.331, 7.904], [1.638, 6.504, 6.949], [8.004, 3.77, 10.728], [2.04, 1.416, 13.162], [5.477, 5.299, 11.706], [9.27, 1.555, 6.621], [6.573, 7.714, 5.878], [1.196, 7.506, 10.602], [0.367, 1.914, 6.344], [4.869, 4.063, 5.693], [6.39, 1.788, 11.319], [4.868, 2.918, 8.027], [9.285, 6.987, 6.339], [3.149, 9.836, 8.896], [6.411, 4.293, 12.577], [9.59, 3.572, 8.665], [6.321, 9.27, 5.406], [5.211, 0.774, 11.807], [9.541, 9.507, 8.247], [1.576, 0.555, 10.709], [3.066, 2.214, 6.105], [2.191, 5.091, 10.722], [0.346, 6.641, 5.947], [3.642, 3.786, 19.911], [5.31, 1.191, 18.463], [8.974, -0.098, 20.328], [1.958, 0.263, 22.462], [7.345, 7.818, 18.094], [7.208, 9.354, 21.984], [3.761, 9.027, 19.867], [5.456, 6.949, 23.997], [7.313, 3.889, 19.95], [5.672, 2.75, 19.702], [0.844, 2.946, 17.822], [7.299, 9.12, 16.534], [8.957, 5.51, 22.474], [1.954, 4.136, 23.947], [7.211, 2.846, 23.57], [5.575, 1.774, 16.587], [3.709, 8.097, 23.568], [3.233, 9.672, 14.958], [0.209, 6.626, 22.181], [3.706, 1.381, 22.177], [3.708, 6.628, 22.179], [1.955, 9.387, 23.93], [8.899, 7.93, 20.143], [7.282, 9.286, 19.884], [1.011, 9.475, 15.876], [3.821, 7.66, 18.281], [3.65, 3.144, 15.029], [-0.247, 4.915, 18.175], [8.956, 6.948, 23.996], [1.958, 5.51, 22.474], [1.813, 0.047, 20.247], [0.126, 3.708, 19.915], [6.854, -0.168, 18.119], [8.908, 2.758, 19.77], [5.457, 5.513, 22.471], [1.989, 1.244, 18.53], [8.961, 1.696, 23.99], [1.875, 2.611, 20.127], [7.208, 8.1, 23.569], [5.432, 5.247, 20.371], [7.213, 4.105, 21.991], [0.212, 1.38, 22.172], [0.203, 9.352, 21.983], [5.499, 0.024, 20.331], [5.46, 9.392, 23.94], [1.967, 8.061, 20.116], [3.713, 9.353, 21.984], [8.962, 4.138, 23.948], [0.179, 9.14, 19.856], [1.958, 1.693, 23.997], [3.926, 5.092, 18.419], [7.267, 5.251, 18.472], [3.703, 4.102, 21.991], [3.707, 2.846, 23.572], [9.055, 5.272, 20.38], [5.458, 4.139, 23.942], [4.283, 1.333, 15.191], [5.507, 6.445, 18.673], [8.954, 6.525, 18.751], [1.926, 5.152, 20.193], [7.206, 6.629, 22.18], [8.96, 0.261, 22.464], [5.458, 1.699, 23.993], [0.208, 8.096, 23.568], [5.458, 0.263, 22.465], [1.96, 6.946, 24.0], [8.957, 9.39, 23.939], [7.209, 1.38, 22.177], [2.444, 0.869, 16.304], [1.725, 5.066, 16.896], [0.21, 2.845, 23.57], [0.208, 4.101, 21.989], [0.405, -0.182, 18.021], [10.158, 0.544, 12.521], [5.299, 5.907, 16.434], [3.68, -0.039, 18.437], [3.746, 4.419, 16.486], [4.421, 8.976, 15.23], [6.816, 7.488, 15.488], [5.574, 6.956, 15.603], [0.01, 9.781, 16.793], [9.214, 9.563, 16.45], [0.141, 7.592, 18.317], [4.477, 7.641, 15.036], [2.013, 6.585, 18.568], [1.495, 2.684, 13.409], [2.18, 10.153, 15.761], [3.595, 2.504, 18.273], [5.594, 7.974, 20.025], [5.441, 9.766, 15.678], [2.057, 3.847, 13.049], [0.781, 4.267, 17.478]]}, "run_times": ["melt and quench of 2 cells with the learned potential PET-MAD, 64 runs (164 atoms): 2,029 to 5,369 s each on 4 vCPUs (AMD EPYC, Intel Xeon).", "r²SCAN relaxation, 127 runs (164 atoms): 110 to 740 s each on 16 vCPUs (AMD EPYC, Intel Xeon).", "HSE06 single point, 4 runs (164 atoms): 589 to 679 s each on 16 vCPUs (AMD EPYC)."]}